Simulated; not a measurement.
{"material": "amorphous Si₉₀O₁₀ at 2.385 g/cm³", "family": "covalent amorphous films", "design": {"base": "Si", "second": "O", "second_percent": 10, "third": null, "third_percent": 0, "fourth": null, "fourth_percent": 0, "packing": 101}, "nominal_atomic_percent": {"O": 10.0, "Si": 90.0}, "method": "One cell of this glass, which learned potentials quenched from the melt and DFT then relaxed. One cell's values scatter about the glass's. Springs hindered gas molecules from forming while it was hot, and where there is Si they also hinder any O from bonding to C or H. The density is an input. So fast a quench leaves far more dangling bonds than a real film has, and the composition may really crystallise or unmix. VASP then calculated the cells in r²SCAN+rVV10 at one k-point, without spin. A cell counts as relaxed if no force is over 0.15 eV/Å. A learned potential proposes how the ions follow a strain or a field, and directions in which it slides are pinned. That can leave one cell's modulus a fifth too high. The moduli are Voigt's averages, an upper bound. Neighbours are counted within 0.4 Å of the sum of their covalent radii but not across four-membered rings, and their means are over the atoms other than hydrogen. The mean bond length averages each kind of bond's median, and leaves out bonds to hydrogen. The formation energy is from the elements' crystals and molecules, whose runs had their own cutoff and k-meshes, with no correction. The electrons' responses are plain r²SCAN's. The spectrum is of independent electrons on a finer mesh, with the empty bands raised by HSE06's shift. The index is at 633 nm, from ε∞ in a finite field, with that spectrum's dispersion. A defect's absorption can pull a cell's index below √ε∞.", "check_against_measurements": {"summary": "Against measurements on deposited films, at their measured densities, this method's mean error, and its root-mean-square error in a change, were: Young's modulus 15% high and 31% (9 cases, and 4 with no value); index 31% high and 76% (10 cases, and 7 with no value); dielectric constant κ 4% low and 23% (13 cases, and 1 with no value). Over amorphous materials of all sorts, they were 1% high and 2% for 50 bond lengths, and 1% high and 13% for 53 coordination numbers. The index did no better than predicting no change. No formation energy or thermal conductivity was compared.", "properties": {"Young's modulus": {"bar": "missed, with an error in a change of 31%, against a bar of 22% and 143% for predicting no change", "least_change_taken_as_resolved": "37%"}, "dielectric constant κ": {"bar": "missed, with an error in a change of 23%, against a bar of 15% and 40% for predicting no change", "least_change_taken_as_resolved": "27%"}, "mean bond length": {"bar": "missed, with an error in a change of 2.7% among films, against a bar of 2% and 22% for predicting no change", "least_change_taken_as_resolved": "4%"}, "mean coordination number": {"bar": "missed, with an error in a change of 13% (15% among films), against a bar of 10% and 69% for predicting no change", "least_change_taken_as_resolved": "17%"}}, "failed": {"refractive index": "an error in a change of 76%, against a bar of 3.5% and 18% for predicting no change"}}, "atoms_in_the_cell": {"O": 10, "Si": 90}, "density_g_per_cm3": 2.385, "youngs_modulus_gpa": 119.352, "mean_coordination": 3.8, "mean_bond_length_angstrom": 2.265, "formation_energy_ev_per_atom": -0.155, "pressure_gpa": 1.881, "bulk_modulus_gpa": 80.656, "shear_modulus_gpa": 47.612, "failures": [], "structure_from_the_learned_potential": {"cubic_cell_side_angstrom": 12.323, "positions_angstrom": {"O": [[1.209, 6.92, 9.025], [0.288, 10.788, 2.883], [11.76, 1.852, 9.275], [12.059, 6.14, 11.101], [0.889, 2.905, 11.208], [2.318, 5.694, 10.88], [1.456, 10.267, 11.01], [7.924, 3.593, 8.149], [1.856, 2.061, 8.824], [0.525, 4.382, 9.236]], "Si": [[6.089, 6.665, 7.731], [12.223, 7.197, 0.073], [5.8, 8.851, 6.92], [9.254, 5.739, 12.224], [6.655, 2.271, 2.811], [3.181, 10.373, 11.463], [3.929, 0.2, 11.001], [7.424, 9.818, 8.262], [0.942, 3.43, 3.945], [6.54, 8.874, 10.22], [0.636, 10.407, 9.363], [9.161, 2.292, 10.423], [6.139, 0.139, 10.171], [7.035, 9.766, 12.267], [0.918, 5.728, 10.069], [1.54, 11.252, 7.346], [11.229, 6.578, 6.12], [0.901, 7.71, 3.429], [3.735, 6.449, 10.35], [11.865, 12.271, 2.843], [9.224, 2.869, 5.268], [6.523, 8.004, 1.421], [3.189, 3.938, 3.233], [9.303, 0.513, 8.868], [9.418, 6.065, 4.811], [10.102, 7.594, 1.04], [3.86, 9.587, 7.954], [9.639, 7.82, 3.371], [4.726, 11.08, 2.911], [7.4, 5.885, 5.991], [9.275, 9.725, 0.5], [11.117, 1.446, 7.768], [2.496, 7.527, 5.141], [10.558, 7.483, 8.196], [6.728, 11.964, 5.739], [3.375, 0.468, 3.884], [0.688, 2.798, 9.631], [5.78, 5.808, 4.401], [0.999, 1.056, 4.315], [0.327, 9.475, 12.183], [8.481, 10.685, 2.428], [9.186, 4.272, 3.402], [5.954, 9.767, 4.728], [6.577, 11.578, 1.412], [5.306, 2.792, 6.546], [3.69, 11.952, 7.606], [3.333, 1.364, 9.074], [10.228, 4.02, 1.29], [6.936, 2.086, 11.123], [9.243, 6.14, 9.82], [4.307, 2.046, 2.467], [11.708, 0.607, 0.607], [3.431, 5.644, 1.537], [9.721, 9.62, 7.797], [4.271, 7.797, 1.944], [7.459, 3.664, 6.557], [3.6, 1.906, 0.227], [8.093, 1.026, 4.444], [7.191, 12.11, 8.108], [0.192, 3.929, 1.797], [9.789, 11.836, 3.893], [5.004, 3.315, 11.122], [10.713, 10.585, 5.722], [7.532, 1.321, 0.894], [4.599, 7.817, 4.208], [4.653, 3.268, 8.776], [4.674, 0.675, 5.8], [5.04, 5.44, 11.973], [10.822, 3.523, 6.897], [1.866, 9.024, 6.785], [11.404, 8.499, 4.723], [12.228, 0.054, 6.24], [0.358, 4.704, 5.933], [3.338, 9.866, 1.451], [4.193, 8.788, 10.112], [4.172, 4.379, 5.254], [9.388, 4.017, 8.823], [0.424, 8.241, 8.438], [1.129, 9.623, 2.09], [10.674, 11.004, 9.509], [10.917, 10.945, 11.825], [4.069, 5.508, 8.236], [1.134, 6.087, 1.675], [7.053, 5.835, 0.733], [6.956, 6.597, 9.917], [2.549, 5.534, 6.43], [1.176, 2.253, 0.362], [9.79, 1.912, 0.35], [7.572, 8.816, 3.353], [6.964, 4.604, 2.753]]}}, "structure_relaxed_by_dft": {"cubic_cell_side_angstrom": 12.323, "positions_angstrom": {"O": [[1.295, 6.94, 9.163], [0.35, 10.803, 2.892], [11.73, 1.995, 9.218], [12.181, 6.082, 11.191], [0.619, 3.015, 11.34], [2.467, 5.73, 11.037], [1.469, 10.3, 11.02], [7.886, 3.724, 8.12], [1.844, 1.817, 9.287], [0.794, 4.375, 9.288]], "Si": [[6.041, 6.667, 7.577], [12.286, 7.199, 0.113], [5.725, 8.866, 6.834], [9.334, 5.784, 12.276], [6.629, 2.196, 2.772], [3.201, 10.459, 11.47], [4.131, 0.218, 11.051], [7.389, 9.809, 8.171], [0.888, 3.399, 4.043], [6.562, 8.851, 10.142], [0.658, 10.41, 9.362], [9.14, 2.27, 10.381], [6.393, 12.179, 10.399], [7.044, 9.798, 12.151], [1.078, 5.712, 10.183], [1.553, 11.292, 7.363], [11.171, 6.605, 6.113], [0.709, 7.77, 3.564], [3.816, 6.517, 10.408], [11.849, 12.242, 2.864], [9.189, 2.876, 5.217], [6.605, 7.998, 1.326], [3.146, 3.79, 3.312], [9.287, 0.519, 8.813], [9.39, 6.069, 4.762], [10.162, 7.68, 1.059], [3.868, 9.637, 7.959], [9.619, 7.857, 3.377], [4.678, 10.976, 2.952], [7.336, 5.918, 5.84], [9.266, 9.747, 0.452], [11.086, 1.501, 7.743], [2.41, 7.519, 5.125], [10.601, 7.469, 8.233], [6.759, 11.959, 5.704], [3.337, 0.42, 3.874], [0.683, 2.804, 9.753], [5.686, 5.704, 4.302], [0.969, 1.032, 4.354], [0.312, 9.465, 12.167], [8.44, 10.648, 2.393], [9.132, 4.275, 3.368], [6.021, 9.867, 4.716], [6.516, 11.531, 1.402], [5.333, 2.756, 6.575], [3.715, 11.973, 7.588], [3.398, 1.327, 9.13], [10.209, 3.987, 1.28], [6.927, 2.021, 11.063], [9.377, 6.121, 9.853], [4.277, 1.981, 2.424], [11.7, 0.607, 0.641], [3.19, 5.905, 2.296], [9.692, 9.594, 7.843], [4.321, 7.753, 1.525], [7.452, 3.709, 6.511], [3.609, 2.005, 0.164], [8.095, 1.025, 4.406], [7.155, 12.102, 8.094], [0.138, 3.904, 1.907], [9.744, 11.793, 3.869], [5.103, 3.363, 10.995], [10.624, 10.668, 5.803], [7.487, 1.268, 0.844], [4.314, 7.507, 3.839], [4.562, 3.313, 8.713], [4.699, 0.664, 5.764], [5.738, 5.542, 11.253], [10.766, 3.55, 6.843], [1.874, 9.037, 6.828], [11.274, 8.614, 4.822], [12.212, 0.068, 6.282], [0.325, 4.75, 5.979], [3.282, 9.817, 1.428], [4.197, 8.841, 10.119], [4.145, 4.294, 5.306], [9.373, 4.018, 8.805], [0.479, 8.209, 8.513], [1.062, 9.57, 2.084], [10.688, 11.056, 9.474], [10.92, 10.971, 11.787], [4.013, 5.579, 8.238], [0.924, 6.129, 1.917], [7.122, 5.811, 0.746], [7.093, 6.615, 9.674], [2.53, 5.535, 6.437], [1.141, 2.297, 0.404], [9.751, 1.881, 0.32], [7.515, 8.763, 3.32], [6.904, 4.519, 2.685]]}}, "run_times": ["melt and quenches on learned NEPs in LAMMPS, and an anneal on PET-MAD-S 1.6, 6 runs (100 atoms): 2,102 to 4,840 s each on 4 vCPUs (AMD EPYC, Intel Xeon).", "r²SCAN+rVV10 relaxation in VASP, 6 runs (100 atoms): 559 to 2,265 s each on 16 vCPUs (AMD EPYC, Intel Xeon).", "r²SCAN response to a field in VASP, 2 runs (100 atoms): 3,191 to 4,265 s each on 16 vCPUs (AMD EPYC).", "r²SCAN+rVV10 force constants in VASP, 2 runs (100 atoms): 1,142 to 1,665 s each on 16 vCPUs (AMD EPYC).", "r²SCAN+rVV10 elastic constants in VASP, 6 runs (100 atoms): 792 to 2,259 s each on 16 vCPUs (AMD EPYC, Intel Xeon).", "HSE06 levels in VASP, 4 runs (100 atoms): 129 to 199 s each on 16 vCPUs (AMD EPYC, Intel Xeon).", "r²SCAN optical spectrum in VASP, 4 runs (100 atoms): 609 to 1,134 s each on 16 vCPUs (AMD EPYC, Intel Xeon).", "r²SCAN response to a field in VASP, with no result, 2 runs: 53 to 156 s each on 16 vCPUs (AMD EPYC, Intel Xeon)."]}